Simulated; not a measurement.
{"formula": "MnV2Te4", "space_group": "Fd-3m", "property": "magnetic ground state among collinear orders", "method": {"name": "r²SCAN+rVV10", "program": "dft", "known_error": "On metals of V to Ni other than oxides and halides in our tests, it told rightly whether a magnet has a net moment or is an antiferromagnet in 82 of 96, made strong magnets' net moments 14% too large on average, and gave moments to 13 of 22 that have no magnetic order. Its competing phases and elements may have used any of our builds. Put on one zero, their energies agreed within 0.13 meV per atom in nine of ten, but about one magnetic run in fifty ended in another state."}, "notes": ["The moments are spins alone, and a site's is that within a sphere whose radius is about 0.4 of its atom's shortest bond.", "The values with spin–orbit coupling rest on a further run, with no atom moved and the spins started along c. All the others leave it out.", "The polarisation is averaged over about 0.1 eV.", "r²SCAN+rVV10 can give a metal moments that are too large, or that the real one lacks, and can choose the wrong order."], "caution": "Some of these results are doubtful; see the notes after them.", "structure": {"origin_choice": 2, "cell": {"a": 11.468}, "sites": [["Mn", "8a", 0.125, 0.125, 0.125], ["V", "16d", 0.5, 0.5, 0.5], ["Te", "32e", 0.2582, 0.2582, 0.2582]], "relaxed_in": "r²SCAN+rVV10", "starting_structure": "a calculated one from the Open Quantum Materials Database"}, "values": {"magnetic_order": "ferromagnetic", "kind_of_order_is_decided_in_this_method": true, "net_moment_μB_per_formula_unit": 9.0, "magnetisation_T": 0.56, "site_moments_μB": {"Mn": 4.18, "V": 2.32, "Te": -0.14}, "spin_polarisation_at_fermi_level_percent": 100, "whole_band_gap_of_the_insulating_spin_eV": 1.64, "with_spin_orbit": {"sizes_of_spin_moments_μB": {"Mn": 4.18, "V": 2.33}, "net_spin_moment_μB_per_formula_unit": 9.05}, "without_it_on_the_same_k_points": {"sizes_of_spin_moments_μB": {"Mn": 4.18, "V": 2.32}, "net_spin_moment_μB_per_formula_unit": 9.0}, "list_of_orders": [{"order": "parallel spins", "energy_meV_per_magnetic_atom": 0}, {"order": "spins opposed in half of the V–V pairs at 4.05 Å, 1/4 of the Mn–V pairs at 4.75 Å and none of the Mn–Mn pairs at 4.97 Å", "energy_meV_per_magnetic_atom": 48}, {"order": "spins opposed in 2/3 of the V–V pairs at 4.05 Å, half of the Mn–V pairs at 4.75 Å and none of the Mn–Mn pairs at 4.97 Å", "energy_meV_per_magnetic_atom": 75}, {"order": "Mn opposed to V (spins opposed in none of the V–V pairs at 4.05 Å, all of the Mn–V pairs at 4.75 Å and none of the Mn–Mn pairs at 4.97 Å)", "energy_meV_per_magnetic_atom": 114}]}, "ground_state": {"method": "r²SCAN+rVV10", "program": "dft", "energy_above_hull_meV_per_atom": 66}, "notes_on_the_results": {"notes": ["By their coarse meshes of k-points, the list's energies can be several meV off.", "Another structure of this formula, one built by analogy in space group C2/m, lies 63 meV per atom below the crystal.", "This is the lowest state found from 15 collinear starts. The list's distances and energies, per Mn or V atom, are from rougher runs with fewer k-points, on the structure relaxed from parallel spins. With the two compared states relaxed and with the full k-points, the best other state lies 47 meV per Mn or V atom higher. The list leaves out further states, from +78 up.", "The Mn and V ions lie on a symmetry axis and, by a rough count from the net moment, may have their d level partly filled. Uniform strains that split it led to no clearly lower state, but no run started from a Jahn–Teller distortion that alternates from ion to ion. So r²SCAN+rVV10 could have missed a gap that needs such a distortion, or an order of the orbitals or charges.", "It is a half-metal, with its gap in the minority spin."]}}